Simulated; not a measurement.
{"formula": "BeAl2O4", "space_group": "Pnma", "property": "the electronic and static permittivities, Born charges and optical vibrations at Γ", "method": {"name": "the dielectric response, starting from the crystal as relaxed in PBE", "program": "our DFT code", "run_in": "PBE", "as_run": ["Our DFT code calculated the response to a field and the vibrations at Γ by perturbation theory in PBE, for the relaxed crystal."], "by_quantity": ["birefringence: PBE, of the electrons alone, at long wavelengths; in size", "refractive index: PBE, of the electrons alone, at long wavelengths"], "in_general": "Perturbation theory gives the electronic permittivity and, except in most magnets, the Born charges. Where it can't take the ground state's functional, another stands in. Harmonic vibrations give the ions' part. Against measurements, r²SCAN's electronic permittivity was typically 5% off (HSE06's 2%), at worst 31% high or 66% low, and the top frequency 3%. Across 120 crystals, r²SCAN's static permittivity was typically 4% off below 20, and 21% above. Our DFT code gives the electrons' response and force constants. A repeat uses VASP. Our own scripts take slopes where runs give only forces or Berry phases, impose symmetry and sum rules, find the modes, and apply Gonze and Lee's formulas."}, "notes": ["Our DFT code calculated the response to a field and the vibrations at Γ by perturbation theory in PBE, for the relaxed crystal."], "values": {"electronic_permittivity": 3.18, "static_permittivity": 9.6, "refractive_index": 1.783, "birefringence": 0.009, "lowest_optical_vibration_at_Γ_in_cm⁻¹": 150, "highest_vibration_at_Γ_without_the_longitudinal_shift_in_cm⁻¹": 932, "highest_vibration_at_Γ_with_the_longitudinal_shift_in_cm⁻¹": 1050}, "structure": {"cell": {"a": 9.502, "b": 5.529, "c": 4.463}, "sites": [["Be", "4c", 0.0923, 0.25, 0.4328], ["Al", "4a", 0, 0, 0], ["Al", "4c", 0.2727, 0.25, 0.995], ["O", "4c", 0.0904, 0.25, 0.7866], ["O", "4c", 0.4335, 0.25, 0.2407], ["O", "8d", 0.1631, 0.0162, 0.2574]], "relaxed_in": "PBE", "starting_structure": "a measured one from the Crystallography Open Database"}, "notes_on_the_results": {"notes": ["Electronic permittivity ε∞, with the ions held: 3.18 along a, 3.20 along b and 3.17 along c, with a mean of 3.18. Well below the gap and above the vibrations, the mean gives a refractive index of 1.783, and the birefringence is 0.009.", "Born charges in e, as means over directions: Be +1.76 (principal values +1.60, +1.70 and +1.98), Al1 +2.86 (principal values +2.68, +2.71 and +3.18), Al2 +3.07, O1 −1.92 (principal values −2.20, −1.79 and −1.79), O2 −1.93 (principal values −2.23, −1.80 and −1.75), O3 −1.92 (principal values −2.23, −1.81 and −1.72).", "Static permittivity, with the ions free and the cell held: 10.0 along a, 9.83 along b and 8.89 along c, with a mean of 9.58. Of the 6.40 that the ions add to the mean, 0.88 comes from the vibration at 470 cm⁻¹ (kinetic energy 65% Al, 24% O and 11% Be), 0.75 from that at 498 cm⁻¹ (63% O and 34% Al) and 0.72 from that at 405 cm⁻¹ (57% Al, 28% O and 15% Be). The lowest vibration that adds 0.1 or more is at 336 cm⁻¹ (73% Al and 22% O), and adds 0.52. The polar vibrations' mean frequency, weighted by what each adds and taken over inverse squares, is 453 cm⁻¹.", "Optical vibrations at Γ, without the longitudinal shift, run from 150 to 932 cm⁻¹, and number 81. The lowest one's kinetic energy is 48% Al and 44% O, and the highest one's 79% Be and 16% O. With the field that a long polar wave brings, the highest frequency in any direction is 1050 cm⁻¹, and that vibration's kinetic energy is 60% Be and 34% O."]}, "run_times": {"this_calculation": ["Our DFT code, PBE DFPT Γ-point phonons, permittivity and Born charges with their ground state (28 atoms, 48 k-points): 5.5 min on 16 vCPUs (Intel Xeon)."]}}